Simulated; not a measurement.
{"formula": "Ba3O2S", "space_group": "P-3m1", "property": "surface energy and band edges", "of": {"face": "(1 0 -1 0)", "termination": "half a plane of BaS, with BaO at 1.18 Å beneath it as cut"}, "method": {"name": "r²SCAN on a slab", "program": "dft"}, "notes": ["The cut leaves half of one plane on each side, and a face that ends in a whole plane can have very different values.", "The cut breaks 12.0 Ba–O (2.82 Å) and 7.2 Ba–S (3.11 Å) bonds per nm², for the two new faces together.", "The slab is bare and stoichiometric. A learned potential (PET-OMat) chose its cut and starting positions, from which r²SCAN relaxed it, with its middle held.", "The remaining notes are on the crystal's structure and ground state.", "The gap in r²SCAN is typically 20 to 30% too narrow, by our tests."], "caution": "Some of these results are doubtful; see the notes after them.", "structure": {"cell": {"a": 4.107, "c": 10.147}, "sites": [["Ba", "1a", 0, 0, 0], ["Ba", "2d", "1/3", "2/3", 0.3024], ["O", "2d", "1/3", "2/3", 0.8487], ["S", "1b", 0, 0, 0.5]], "relaxed_in": "r²SCAN", "starting_structure": "a calculated one from the Open Quantum Materials Database", "slab": {"atoms": 72, "thickness_A": 21.3, "surface_cell": {"a": 8.21, "b": 10.15, "gamma": 90.0}}}, "values": {"surface_energy_J_per_m2": null, "ionisation_energy_eV": null, "electron_affinity_eV": null}, "ground_state": {"method": "r²SCAN", "program": "dft", "energy_above_hull_meV_per_atom": 76, "magnetic_order": "none"}, "notes_on_the_results": {"notes": ["More than 3.5 Å below the face, neighbouring atoms move 0.5 Å against each other as the slab relaxes, so it may no longer be a piece of this crystal. So its figures are unreliable, and none is given as a value."], "on_the_method": {"known_error": "None applies, since it gives no value."}}, "run_times": {"this_property": ["The learned potential PET-OMat, first guess at the structure, which DFT may not use (6 atoms): 9 s on 4 vCPUs (AMD EPYC).", "The learned potential PET-OMat, screening and relaxations of candidate slabs, 3 runs (at most 128 atoms): from 57 s (1 face) to 3.5 min (13 faces) on 16 vCPUs (AMD EPYC), summing to 5.9 min.", "r²SCAN relaxation in a fixed cell, 10 runs (cell with vacuum): from 14 s (24 atoms, 8 k-points, 7 steps) to 1.7 min (84 atoms, 4 k-points, 8 steps) on 16 vCPUs, summing to 6.9 min.", "r²SCAN single point, 7 runs: from 6 s (6 atoms, 90 k-points) to 28 s (30 atoms, 10 k-points, cell with vacuum) on 4 vCPUs, summing to 1.7 min.", "r²SCAN single point, 10 runs (cell with vacuum): from 12 s (60 atoms, 4 k-points) to 1.7 min (84 atoms, 6 k-points) on 16 vCPUs, summing to 5.7 min.", "r²SCAN single point with band energies, 5 runs (cell with vacuum): from 36 s (36 atoms, 10 k-points, bands at 21 k-points) to 4.2 min (84 atoms, 6 k-points, bands at 17 k-points) on 16 vCPUs (Intel Xeon), summing to 11 min.", "r²SCAN single point with band energies, 2 runs (6 atoms, bands at 1 k-point): 5 s (72 k-points) and 5 s (50 k-points) on 4 vCPUs (AMD EPYC).", "HSE06 single point, 4 runs: from 9 s (6 atoms, 72 k-points) to 3.4 min (60 atoms, 4 k-points, cell with vacuum) on 16 vCPUs, summing to 5.6 min.", "Together these used 9.5 vCPU-hours.", "These runs were for 5 cuts of its faces together."]}}